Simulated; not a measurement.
{"formula": "C12H8O2S", "space_group": "P2_1", "property": "effective masses", "method": {"name": "r²SCAN+rVV10 without spin–orbit coupling or phonons, as the bare bands' conductivity masses, averaged over each edge's carriers at 300 K", "program": "The DFT code and BoltzTraP2 26.3.1"}, "notes": ["A carrier's mass is the harmonic mean over directions.", "The distance to the next band is the least at one k-point, among the states within 0.1 eV of the edge.", "A density-of-states mass gives the effective density of states at 300 K, and can lie under the conductivity mass where a band isn't parabolic.", "Values are capped at 50 mₑ. A heavier mass is only rough, and the interpolation's noise can make it far too light.", "Coordinates of k are in the reciprocal axes of the conventional cell.", "The remaining notes are on the crystal's structure and ground state.", "In a crystal of molecules, the gap in r²SCAN+rVV10 was typically 35 to 45% narrower than by G₀W₀ in our tests."], "structure": {"cell": {"a": 6.054, "b": 7.053, "c": 11.191, "beta": 91.05}, "sites": [["C", "2a", 0.0499, 0, 0.2009], ["C", "2a", 0.0764, 0.1322, 0.4752], ["C", "2a", 0.1272, 0.6877, 0.1337], ["C", "2a", 0.0833, 0.1971, 0.2476], ["C", "2a", 0.0873, 0.1726, 0.9145], ["C", "2a", 0.162, 0.4851, 0.8471], ["C", "2a", 0.1703, 0.2164, 0.3724], ["C", "2a", 0.1982, 0.8515, 0.1921], ["C", "2a", 0.1975, 0.1682, 0.5768], ["C", "2a", 0.2351, 0.3224, 0.906], ["C", "2a", 0.2738, 0.6672, 0.8302], ["C", "2a", 0.3609, 0.3144, 0.3987], ["H", "2a", 0.0745, 0.5499, 0.5262], ["H", "2a", 0.1652, 0.1219, 0.6668], ["H", "2a", 0.1387, 0.0429, 0.9588], ["H", "2a", 0.2415, 0.5704, 0.1241], ["H", "2a", 0.1926, 0.2734, 0.1877], ["H", "2a", 0.3647, 0.8638, 0.228], ["H", "2a", 0.3989, 0.314, 0.9464], ["H", "2a", 0.4671, 0.3876, 0.3376], ["O", "2a", 0.1357, 0.7838, 0.7676], ["O", "2a", 0.455, 0.7191, 0.8641], ["S", "2a", 0.4259, 0.3036, 0.5475]], "relaxed_in": "r²SCAN+rVV10", "starting_structure": "a measured one from the Crystallography Open Database"}, "values": {"electron_mass_mₑ": 13, "electron_masses_by_direction_mₑ": {"at 3° from the normal to the bc plane": 7.4, "along b": 14, "at 3° from c": 36}, "electron_density_of_states_mass_mₑ": 11, "effective_density_of_conduction_states_at_300_K_per_cm3": 9e+20, "conduction_bottom_at": "Γ", "distance_to_the_next_conduction_band_eV": 0.0, "hole_mass_mₑ": 3.7, "hole_masses_by_direction_mₑ": {"along b": 1.4, "along a": 9.3, "along c": "over 50"}, "hole_density_of_states_mass_mₑ": 5.6, "effective_density_of_valence_states_at_300_K_per_cm3": 3.3e+20, "valence_top_at": "zone-boundary point k = (0, 0, 0.5)", "distance_to_the_next_valence_band_eV": 0.11}, "ground_state": {"method": "r²SCAN+rVV10", "program": "dft", "energy_above_hull_meV_per_atom": 215, "magnetic_order": "none"}, "notes_on_the_results": {"notes": ["The valence band comes within 0.02 eV of its top at Γ too.", "Holes, whose edge lies at the zone-boundary point k = (0, 0, 0.5): 1.44 mₑ along b, 9.34 along a and 4700 along c, with a harmonic mean of 3.75. Their band comes within 0.02 eV of that edge at Γ, where the gap counts as direct. Their density-of-states mass, with all bands and valleys, is 5.60 mₑ. At the edge's own wavevector, the next band lies 0.19 eV lower. Among the states within 0.1 eV of the edge, that vertical distance falls to about 0.11 eV.", "The remaining notes are on the crystal's structure and ground state.", "Its volume ends 6% smaller than in the measured structure from which it began. The calculation leaves out thermal and zero-point expansion."], "on_the_method": {"known_error": "We have no test on crystals of molecules or on bands as narrow as its electrons' and holes', whose masses depend strongly on the functional, and whose real carriers often hop as small polarons."}}, "run_times": {"this_property": ["r²SCAN+rVV10 single point with band energies, 6 runs (46 atoms, 24 k-points): from 6 s (bands at 1 k-point) to 99 s (bands at 234 k-points) on 16 vCPUs, summing to 4.6 min.", "BoltzTraP2, band interpolation and Boltzmann transport (46 atoms, 6 bands, 505 irreducible k-points): 5 s on 4 vCPUs (AMD EPYC).", "Together these used 74 vCPU-minutes."]}}